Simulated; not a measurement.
{"formula": "VCrP", "space_group": "P-62m", "property": "magnetocrystalline anisotropy and orbital moments", "method": {"name": "r²SCAN with spin–orbit coupling, in the projected form, by second variation, summed by tetrahedra, without the spins' canting", "program": "dft", "known_error": "On 20 ferromagnetic metals in our tests, given their measured structures and orders, it had the measured easy direction for 16 and the anisotropy constant within a factor of two for 10, but another order can reverse its sign. r²SCAN has no unique form for spins that can tilt. On 60 random magnets with small cells, in the DFT code but with smearing, older PAW data and coarser k-meshes, the spin–orbit part in its multicollinear form, which we trust less, differed from the projected form's by a median of 21%, and had the other sign for 6."}, "notes": ["The anisotropy is for 0 K, and includes the dipolar energy. We haven't tested the orbital moments against measurements.", "The remaining notes are on the crystal's structure and ground state.", "r²SCAN puts the magnetic metals Cr, Fe and Co too low in energy beside many of their compounds, so one that has been made can seem unstable, most of all where that element is among its competing phases."], "caution": "The crystal's structure or ground state is in some doubt; see the notes after the results.", "structure": {"cell": {"a": 6.25, "c": 3.142}, "sites": [["V", "3f", 0.4017, 0, 0], ["Cr", "3g", 0.7429, 0, 0.5], ["P", "1a", 0, 0, 0], ["P", "2d", "1/3", "2/3", 0.5]], "relaxed_in": "r²SCAN", "starting_structure": "a calculated one from the Open Quantum Materials Database"}, "values": {"anisotropy_constant_MJ_per_m3": 0.062, "anisotropy_energy_meV_per_magnetic_atom": 0.01, "easy_axis": "c", "hard_axis": "a", "direction_is_clear_of_the_k_point_error": true, "orbital_moments_μB": {"spins along c": {"V": -0.008}, "spins along [120]": {"V": -0.003}}}, "ground_state": {"method": "r²SCAN", "program": "dft", "energy_above_hull_meV_per_atom": 17, "magnetic_order": "antiferromagnetic", "kind_of_order_is_decided_in_this_method": false}, "notes_on_the_results": {"notes": ["In the calculated order, spins are opposed in all of the Cr–V pairs at 2.65 Å and in all at 2.71 Å. The real crystal's pattern can be another.", "Spin–orbit coupling is added to the collinear state by second variation. In r²SCAN the spin moments within atomic spheres are V ±0.42 and ±0.37; Cr ±0.42 and ±0.07 μB. The magnetic atoms are taken to be those of V and Cr.", "The easiest direction is c. Spins along [120] cost 0.0103 meV per magnetic atom more, and along a, the hardest, 0.0131. The barrier between the first two is K = 0.062 MJ/m³, to within about 0.009 from the k-points and how they are summed. The order has less symmetry than the crystal, and this is for the domain whose spins are reversed by the shortest step along [110] and kept by that along a.", "In meV per magnetic atom, the energy along [120] less that along c is made of +0.0067 from spin–orbit coupling in second variation with smearing, +0.0029 from removing the smearing and +0.0007 from the dipolar fields between the atoms (without a sample's shape). Half the change in each element's spin–orbit energy is V +0.0058, Cr +0.0011, P −0.0003. That splits what two elements cause together equally between them, and would add up to the first part if second order were exact.", "Orbital moments are means over a site's atoms, projected on orthogonalised (Löwdin) atomic orbitals, in second variation, and positive where parallel to the atom's spin.", "The dipolar part is summed over the spin density of the run without spin–orbit coupling. It leaves out each atom's field on itself, taking an atom to be all the points that lie nearest to it. With touching spheres as the atoms, it would be +0.0006 meV per magnetic atom, in place of +0.0007.", "In its projected form, r²SCAN sees the spin density only along the direction that is being tested, so a tilt of the spins away from that direction has no exchange field. Symmetry lets the spins cant when they lie along some of these directions. The projected form leaves out the energy of that canting, which can exceed the whole anisotropy, and reverse its sign.", "The finest k-mesh has 1,728 points. The directions' energies are summed on it by tetrahedra, which have no smearing but converge more slowly with the k-mesh. The density, the spin and orbital moments and the elements' shares have a Gaussian smearing of 0.1 eV. The PAW data and the cutoff, of 528 eV, are the defaults of the DFT code.", "The remaining notes are on the crystal's structure and ground state.", "The magnetic order is undecided, since the lowest states are too close to rank with confidence. DFT often gives a metal weak moments that the real one lacks, so this one's may not be real.", "In its magnetic order, a distortion shifts atoms by up to 0.03 Å, which is averaged out in the structure that is given."]}, "run_times": {"this_property": ["r²SCAN single point (18 atoms, 216 k-points, spin-polarised): 44 s on 8 vCPUs (Intel Xeon).", "NumPy and SciPy, dipolar sum over the spin density: 6 s on 8 vCPUs (Intel Xeon).", "r²SCAN single point with force-theorem magnetic anisotropy, continued from the converged state (18 atoms, 216 k-points, 1,728-point k-mesh for the non-self-consistent bands, spin-polarised): 8.5 min on 8 vCPUs (Intel Xeon).", "Together these used 75 vCPU-minutes."]}}